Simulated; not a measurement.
{"formula": "LiGaSi", "space_group": "F-43m", "property": "elastic stiffness", "method": {"name": "r²SCAN, from the stresses under strains of about 1% with the atoms relaxed, at 0 K", "program": "dft", "known_error": "In our tests of r²SCAN on semiconductors and insulators without moments, the bulk modulus was typically 6% from the measured one (167 crystals), and the shear modulus 4%, mostly too high (57)."}, "notes": ["The constants are the independent ones, in Voigt's notation.", "The first three moduli are a polycrystal's, as Hill's means of Reuss's and Voigt's bounds, and they give the sound speeds and the Debye temperature. The hydrostatic bulk modulus is a single crystal's, in the limit of zero pressure. The minimum conductivity is Cahill's estimate of what vibrations alone would carry in the same solid fully disordered, at high temperature, and isn't the crystal's.", "An elastically stable crystal can still have unstable vibrations.", "The remaining notes are on the crystal's structure and ground state.", "A real form can lie above another if it is made at high pressure or temperature. DFT can also misrank two forms, as r²SCAN puts rutile above anatase, and hcp Co above bcc."], "caution": "The crystal's structure or ground state is in some doubt; see the notes after the results.", "values": {"bulk_modulus_GPa": 66.2, "shear_modulus_GPa": 55.6, "young_modulus_GPa": 130, "poisson_ratio": 0.17, "elastically_stable": true, "elastic_constants_GPa": {"C11": 126, "C12": 36.5, "C44": 64.5}, "density_g_per_cm3": 3.51, "hydrostatic_bulk_modulus_GPa": 66.2, "bulk_modulus_bounds_GPa": [66.2, 66.2], "shear_modulus_bounds_GPa": [54.8, 56.5], "universal_anisotropy_index": 0.16, "bulk_over_shear_modulus": 1.19, "young_moduli_along_x_y_z_GPa": [109, 109, 109], "linear_compressibilities_along_x_y_z_per_TPa": [5.04, 5.04, 5.04], "longitudinal_sound_speed_km_per_s": 6.32, "transverse_sound_speed_km_per_s": 3.98, "mean_sound_speed_km_per_s": 4.38, "debye_temperature_K": 512, "minimum_lattice_thermal_conductivity_W_per_m_K": 1.2}, "structure": {"cell": {"a": 5.828}, "sites": [["Li", "4a", 0, 0, 0], ["Ga", "4c", 0.25, 0.25, 0.25], ["Si", "4b", 0.5, 0.5, 0.5]], "relaxed_in": "r²SCAN", "starting_structure": "a calculated one from the Materials Project"}, "ground_state": {"method": "r²SCAN", "program": "dft", "energy_above_hull_meV_per_atom": 44, "magnetic_order": "none"}, "notes_on_the_results": {"notes": ["The remaining notes are on the crystal's structure and ground state.", "Another structure of this formula, one built by analogy with a form of LiGaGe, in space group P6_3mc, lies 37 meV per atom below the crystal.", "In r²SCAN, a gap as narrow as this crystal's is often half the real one, or less."]}, "run_times": {"this_property": ["r²SCAN relaxation in a fixed cell for the elastic constants, 2 runs (3 atoms, 18×18×18 k-mesh): 24 s (3 steps) and 34 s (5 steps) on 16 vCPUs (AMD EPYC)."]}}